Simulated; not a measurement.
{"formula": "Sr5La6Ta4O24", "space_group": "C2/c", "property": "relaxed structure and formation energy", "method": {"name": "r²SCAN", "program": "dft", "known_error": "On oxides and halides in our tests, it missed measured formation enthalpies by 0.07 eV per atom and volumes by 1% on average. Its competing phases and elements may have used any of our builds. Put on one zero, their energies agreed within 0.13 meV per atom in nine of ten, but about one magnetic run in fifty ended in another state."}, "notes": ["A learned potential took the relaxation's first steps, and DFT finished it. No distortion of lower symmetry was looked for, except any that an order of spins or orbitals brings, so the crystal may be unstable against one.", "The values with spin–orbit coupling rest on a further run, with no atom moved. All the others leave it out.", "The hull is built from a list of measured and predicted phases of these elements, in the same method. Most of those were relaxed by a learned potential and then loosely by DFT, which in a few left the potential's cell as it was.", "In our tests the cohesive energies of 22 transition metals missed by 0.4 eV per atom on average, and a compound carries its elements' errors in proportion.", "A label such as Sr1 counts that element's sites, in the structure's order.", "Our list of phases has no other structure of this formula, so none was compared.", "In a wide-gap oxide of Ti, V, Nb, Ta, Mo or W, the gap in r²SCAN is typically 0 to 15% below the measured edge of absorption, by our tests."], "structure": {"cell": {"a": 16.43, "b": 16.574, "c": 11.624, "beta": 134.8}, "sites": [["Sr", "4e", 0, 0.1135, 0.25], ["Sr", "4e", 0, 0.6354, 0.25], ["Sr", "4e", 0, 0.8564, 0.25], ["Sr", "8f", 0.2331, 0.115, 0.777], ["La", "8f", 0.0244, 0.284, 0.4819], ["La", "8f", 0.2036, 0.1336, 0.1865], ["La", "8f", 0.2075, 0.4671, 0.4337], ["Ta", "4a", 0, 0, 0], ["Ta", "4b", 0, 0.5, 0], ["Ta", "4c", 0.25, 0.25, 0], ["Ta", "4d", 0.25, 0.25, 0.5], ["O", "8f", 0.005, 0.1174, 0.5411], ["O", "8f", 0.0799, 0.4095, 0.1618], ["O", "8f", 0.1012, 0.4718, 0.9678], ["O", "8f", 0.1136, 0.4254, 0.6819], ["O", "8f", 0.1202, 0.2238, 0.2623], ["O", "8f", 0.1235, 0.0264, 0.2408], ["O", "8f", 0.1306, 0.2675, 0.0051], ["O", "8f", 0.1289, 0.0084, 0.5196], ["O", "8f", 0.1339, 0.2571, 0.7612], ["O", "8f", 0.1729, 0.1787, 0.5329], ["O", "8f", 0.1725, 0.3426, 0.5053], ["O", "8f", 0.2189, 0.1323, 0.9819]], "relaxed_in": "r²SCAN", "before_relaxation": {"source": "a guess, made by putting other elements into another crystal's structure, and relaxing or resizing it with learned potentials", "space_group": "C2/c", "cell": {"a": 16.414, "b": 16.568, "c": 11.608, "beta": 134.78}, "sites": [["Sr", "4e", 0, 0.1127, 0.25], ["Sr", "4e", 0, 0.6338, 0.25], ["Sr", "4e", 0, 0.8511, 0.25], ["Sr", "8f", 0.2325, 0.1151, 0.7758], ["La", "8f", 0.0241, 0.2847, 0.4811], ["La", "8f", 0.2048, 0.1336, 0.1876], ["La", "8f", 0.2089, 0.4667, 0.436], ["Ta", "4a", 0, 0, 0], ["Ta", "4b", 0, 0.5, 0], ["Ta", "4c", 0.25, 0.25, 0], ["Ta", "4d", 0.25, 0.25, 0.5], ["O", "8f", 0.0044, 0.1169, 0.5424], ["O", "8f", 0.0802, 0.41, 0.1633], ["O", "8f", 0.1026, 0.472, 0.97], ["O", "8f", 0.1124, 0.4243, 0.6806], ["O", "8f", 0.1209, 0.2234, 0.2616], ["O", "8f", 0.1236, 0.027, 0.2412], ["O", "8f", 0.1283, 0.2674, 0.0008], ["O", "8f", 0.1304, 0.0099, 0.5224], ["O", "8f", 0.1357, 0.2564, 0.7609], ["O", "8f", 0.1719, 0.1793, 0.532], ["O", "8f", 0.1718, 0.3428, 0.5034], ["O", "8f", 0.2191, 0.1322, 0.9819]]}}, "values": {"formation_energy_eV_per_atom": -3.472, "energy_above_hull_meV_per_atom": 0, "cohesive_energy_eV_per_atom": 6.87, "band_gap_eV": 4.05, "gap_is_direct": true, "least_direct_gap_eV": 4.05, "density_g_per_cm3": 7.04, "volume_Å3_per_atom": 14.4, "magnetic_order": "none", "formation_energy_with_spin_orbit_eV_per_atom": -3.472, "band_gap_with_spin_orbit_eV": 4.02, "least_direct_gap_with_spin_orbit_eV": 4.02, "dimensions_of_bonding": 3, "is_polar": false, "nearest_neighbours_Å": {"Ta–O": 1.96, "La–O": 2.28, "Sr–O": 2.49}, "neighbours": {"Sr1 and Sr2": "8 O at 2.53 to 2.83 Å [2 more O at 3.28 to 3.33 Å]", "Sr3": "8 O at 2.52 to 2.94 Å [2 more O at 3.36 Å]", "Sr4": "9 O at 2.49 to 2.80 Å", "La1 and La3": "8 O at 2.28 to 2.96 Å", "La2": "9 O at 2.42 to 2.91 Å", "Ta1, Ta2, Ta3 and Ta4": "6 O at 1.96 to 2.03 Å [TaO₆ octahedron, angles 83 to 97°]", "O1, O8 and O12": "1 Ta at 1.97 to 1.99 Å, 2 La (1 at 2.37 to 2.56 and 1 at 2.73 to 2.92 Å) and 2 Sr at 2.52 to 2.83 Å", "O2": "1 Ta at 2.01 Å, 2 La at 2.44 and 2.45 Å and 1 Sr at 2.65 Å", "O3": "1 Ta at 2.00 Å, 1 La at 2.28 Å and 2 Sr at 2.53 and 2.63 Å", "O4": "1 Ta at 1.98 Å, 3 La (1 at 2.42, 1 at 2.79 and 1 at 2.87 Å) and 1 Sr at 2.68 Å", "O5": "1 Ta at 2.02 Å, 2 La at 2.28 and 2.57 Å and 1 Sr at 2.62 Å", "O6 and O10": "1 Ta at 1.96 to 2.03 Å, 2 La at 2.54 to 2.96 Å and 2 Sr at 2.49 to 2.80 Å", "O7": "1 Ta at 2.02 Å, 3 Sr (1 at 2.65, 1 at 2.69 and 1 at 2.94 Å) and 2 La at 2.67 and 2.69 Å", "O9": "1 Ta at 1.97 Å, 2 La at 2.40 and 2.91 Å and 3 Sr (1 at 2.76, 1 at 2.80 and 1 at 2.83 Å)", "O11": "1 Ta at 2.02 Å and 3 La (1 at 2.44, 1 at 2.45 and 1 at 2.62 Å)"}, "shortest_distances_of_other_pairs_Å": {"La–Ta": 3.25, "Sr–Ta": 3.28, "Sr–La": 3.49, "La–La": 3.52, "Sr–Sr": 3.65}, "lowest_mixture_of_other_formulas": [{"formula": "Sr4Ta2O9", "space_group": "P2_1/c", "share_of_atoms": 0.481, "formation_energy_eV_per_atom": -3.276, "structure_is_from": "Alexandria"}, {"formula": "La3TaO7", "space_group": "Cmcm", "share_of_atoms": 0.423, "formation_energy_eV_per_atom": -3.646, "structure_is_from": "the Materials Project"}, {"formula": "La2O3", "space_group": "P-3m1", "share_of_atoms": 0.096, "formation_energy_eV_per_atom": -3.683, "structure_is_from": "the Materials Project"}], "energy_above_that_mixture_meV_per_atom": 0}, "notes_on_the_results": {"notes": ["Through its 8 to 9 O, each Sr shares faces with 0 to 3 Sr, 2 to 4 La and 0 to 2 Ta, edges with 0 to 2 Sr, 0 to 4 La and 0 to 4 Ta, and corners with 2 to 3 Sr, 2 to 4 La and 0 to 2 Ta. Through its 8 O, La1 shares faces with 3 Sr and 2 La, edges with 2 Sr and 2 Ta, and corners with 4 La and 4 Ta. Through its 9 O, La2 shares faces with 1 Sr, 3 La and 2 Ta, edges with 4 Sr, 1 La and 1 Ta, and corners with 5 Sr and 1 Ta. Through its 8 O, La3 shares faces with 3 Sr and 1 La, edges with 1 Sr, 1 La and 2 Ta, and corners with 1 Sr, 4 La and 4 Ta. Through its 6 O, each Ta shares faces with 0 to 4 Sr and 0 to 2 La, edges with 2 to 4 Sr and 0 to 6 La, and corners with 0 to 2 Sr and 2 to 6 La.", "The formation energy is relative to fcc Sr (ferromagnetic in r²SCAN, unlike the real metal; the moments lower that metal by about 8 meV per Sr atom), double hcp La, bcc Ta and O₂ molecules.", "The relaxed crystal is itself among the listed phases, one built by analogy with a form of Sr₅La₆Nb₄O₂₄.", "No moments survive from a start with parallel spins.", "The band gap is direct, at Γ."]}, "run_times": {"relaxation_and_ground_state": ["The learned potential PET-MAD, first guess at the structure, which DFT may not use (78 atoms): 14 s on 4 vCPUs (AMD EPYC).", "r²SCAN single point, 3 runs (78 atoms): from 12 s (8 k-points) to 48 s (48 k-points) on 16 vCPUs (Intel Xeon), summing to 83 s.", "r²SCAN relaxation (78 atoms, 2×2×2 k-mesh, 5 steps): 17 s on 16 vCPUs (AMD EPYC).", "r²SCAN single point with band energies, 3 runs (78 atoms, 2×2×2 k-mesh): from 39 s (bands at 32 k-points) to 69 s (bands at 34 k-points) on 16 vCPUs (Intel Xeon), summing to 2.5 min.", "r²SCAN+SOC single point with band energies (78 atoms, 8 k-points, bands at 10 k-points): 2.4 min on 16 vCPUs (Intel Xeon).", "Together these used 1.8 vCPU-hours."]}}